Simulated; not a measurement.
{"formula": "SrMn2S4", "space_group": "Fdd2", "property": "band gap and magnetic moments under pressure", "method": {"name": "r²SCAN, from cells of slightly less and more volume with the shape and atoms relaxed, at 0 K", "program": "dft", "known_error": "In our tests of r²SCAN on nine mostly stiff crystals without moments, the gap's dE/d ln V was on average 1.0 eV from the measured one and its dE/dP 7 meV per GPa, though a soft crystal's error per GPa can be many times that, and those tests say nothing of a magnet's slopes."}, "notes": ["The remaining notes are on the crystal's structure and ground state.", "r²SCAN can choose the wrong magnetic order, or give one to a crystal that really has none."], "caution": "Some of these results are doubtful; see the notes after them.", "structure": {"cell": {"a": 11.177, "b": 14.021, "c": 7.877}, "sites": [["Sr", "8a", 0, 0, 0], ["Mn", "16b", 0.0977, 0.0984, 0.5883], ["S", "16b", 0.0503, 0.1249, 0.305], ["S", "16b", 0.111, 0.4172, 0.1168]], "relaxed_in": "r²SCAN", "starting_structure": "a calculated one from the Alexandria database"}, "values": {"gap_slope_with_pressure_meV_per_GPa": -0.4, "gap_slope_with_log_volume_eV": 0.02, "least_direct_gap_slope_with_log_volume_eV": -0.23, "log_moment_slope_with_log_volume": 0.28, "hydrostatic_bulk_modulus_GPa": 49.6}, "ground_state": {"method": "r²SCAN", "program": "dft", "energy_above_hull_meV_per_atom": 40, "band_gap_eV": 0.58, "magnetic_order": "antiferromagnetic"}, "notes_on_the_results": {"notes": ["With 2% less and more volume (steps of 0.02 in ln V), and the shape and atoms relaxed, in the same magnetic order, the pressure changes by +1.04 and −0.95 GPa, which is a bulk modulus of 49.6 GPa. Each 1% of volume changes a by 0.24%, b by 0.36% and c by 0.40%.", "The r²SCAN gap changes by −1 meV when squeezed and by 0 meV when stretched, so dE/d ln V is 0.02 eV and dE/dP is −0.4 meV per GPa.", "The least direct gap changes by +4 meV when squeezed and by −5 meV when stretched, so its dE/d ln V is −0.23 eV and its dE/dP is 4.7 meV per GPa.", "The integral of the spin density's size, which is 1.22 μB per atom, changes by −0.56% when squeezed and by +0.55% when stretched, so d ln m/d ln V is 0.28.", "A slope of under 1 eV in the volume is within the method's error, so even its sign is unsure.", "The remaining notes are on the crystal's structure and ground state.", "Without a U, the gap in r²SCAN of a compound with moments on an open d shell can be several times too narrow."]}, "run_times": {"this_property": ["r²SCAN relaxation in a fixed cell, 6 runs (14 atoms, 144 k-points, spin-polarised): from 32 s (1 step) to 65 s (5 steps) on 16 vCPUs, summing to 4.4 min.", "r²SCAN single point with band energies, 3 runs (14 atoms, 144 k-points, bands at 58 k-points, spin-polarised): 23 to 31 s each on 16 vCPUs (AMD EPYC), summing to 79 s.", "Together these used 92 vCPU-minutes."]}}